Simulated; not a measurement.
{"formula": "Fe6NiPt5", "space_group": "Immm", "property": "orbital make-up of the electronic states", "method": {"name": "r²SCAN, with Löwdin's projections of the states", "program": "our DFT code", "known_error": "In our tests on 61 crystals, our DFT code and VASP agreed within 0.05 eV on a centre and 1 point on a share nine times in ten, but another choice of orbitals often changes a share by 10 to 60% of itself, and typically moves a centre by 0.1 eV, or by 0.3 for an early metal's d and 0.7 for a metal's p."}, "notes": ["Our DFT code projects the states on free atoms' orbitals, made orthogonal by Löwdin's method, and our own script averages over energy, so counts and shares are approximate.", "A shell's centre is the mean energy of the middle 80% of its filled states, over all its element's atoms, and its marks are the means around their 10% and 90% points. Its count includes its share of the bonds, so a formally empty shell has one too.", "Energies are from the Fermi level, and states are counted down to −12 eV. A shell may have gaps between its marks, so its centre is a mean and needn't be a level. Weight in a distant band can pull a mark far out, and the centre too.", "Densities of states are of both spins, and are converged to about 5%, except beside narrow peaks and in dips. Those at the Fermi level are averaged over about 0.1 eV, so beside a steep edge they take in its tail.", "The rest of the states lies in shells that aren't named, such as most elements' outer s, or in no orbital, as between the atoms. Most metals' empty p shells aren't projected on, so their neighbours' counts and shares take in part of that weight.", "These states are calculated without spin–orbit coupling, which would split Pt 5d.", "The remaining notes are on the crystal's structure and ground state.", "r²SCAN puts the magnetic metals Cr, Fe and Co too low in energy beside many of their compounds, so one that has been made can seem unstable, most of all where that element is among its competing phases.", "r²SCAN can give a metal moments that are too large, or that the real one lacks, and can choose the wrong order."], "structure": {"cell": {"a": 3.809, "b": 7.429, "c": 11.453}, "sites": [["Fe", "4g", 0, 0.2462, 0], ["Fe", "8l", 0, 0.2527, 0.3363], ["Ni", "2b", 0, 0.5, 0.5], ["Pt", "2c", 0.5, 0.5, 0], ["Pt", "4i", 0, 0, 0.1601], ["Pt", "4j", 0.5, 0, 0.3313]], "relaxed_in": "r²SCAN", "starting_structure": "a calculated one from the Alexandria database"}, "values": {"filled_shells": {"Fe 3d": {"electrons_per_atom": 6.5, "centre_eV": -3.23, "lower_mark_eV": -5.5, "upper_mark_eV": -0.8}, "Ni 3d": {"electrons_per_atom": 8.8, "centre_eV": -2.09, "lower_mark_eV": -4.1, "upper_mark_eV": -1.0}, "Pt 5d": {"electrons_per_atom": 9.0, "centre_eV": -3.84, "lower_mark_eV": -6.0, "upper_mark_eV": -1.4}}, "states_at_the_fermi_level_per_eV_per_atom": 0.62, "mean_states_per_eV_per_atom_in_ranges_from_the_fermi_level": {"−1.5 to 0 eV": 0.99, "−0.3 to 0 eV": 0.72, "0 to 0.3 eV": 0.52, "0 to 1.5 eV": 0.79}, "shares_at_the_fermi_level_percent": {"Fe 3d": 62, "Pt 5d": 16, "Ni 3d": 5, "the rest": 17}, "states_at_the_fermi_level_per_eV_per_atom_of_its_element": {"Fe 3d": 0.76, "Ni 3d": 0.38, "Pt 5d": 0.23}}, "ground_state": {"method": "r²SCAN", "program": "our DFT code", "energy_above_hull_meV_per_atom": 8, "magnetic_order": "ferromagnetic"}, "notes_on_the_results": {"notes": ["Within 1.5 eV of the Fermi level the density of states, per eV and atom and averaged over about 0.1 eV, is highest (1.55) at −1.40 eV. Within 1.5 eV of the Fermi level it is lowest (0.41) at +0.50 eV."]}, "run_times": {"this_property": ["Our DFT code, r²SCAN single point with density of states (12 atoms, 11×11×11 k-mesh, 19×19×19 k-mesh for the density of states, spin-polarised): 8.7 min on 16 vCPUs (AMD EPYC)."]}}